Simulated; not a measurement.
{"property": "binding energies and charge levels of a defect pair", "host": "wurtzite ZnO", "formula": "ZnO", "space_group": "P6_3mc", "defect": "Ag on a site of Zn next to an interstitial Zn", "symbol": "Ag_Zn–Zn_i", "method": "The defects' values and the gaps are calculated by DFT, and not measured. The main ones are the hybrid HSE06's, with PBE0's and r²SCAN's beside them where those were obtained. The program is the DFT code, a plane-wave PAW code, at 420 eV, with one mean-value k-point in each supercell. In every functional the cell is held at r²SCAN's lattice, and the host's sites and the distances between them are r²SCAN's. At each charge r²SCAN relaxed many starts in the small cell (sites, bonds made or broken, spins and random moves), and the best of those in the main cell. HSE06 then relaxed the best few at the charges that might be stable, with further starts where a carrier might settle on one atom. PBE0, whose gap is wider, relaxed HSE06's lowest states again. Charged cells have Kumagai and Oba's correction (Phys. Rev. B 89, 195205), by our own code, with the static permittivity. Band edges are the perfect crystal's in the same functional, a hybrid's from a coarse mesh plus r²SCAN's change to a fine one, and they aren't shifted to the measured gap. As a check of the size, r²SCAN's lowest structures were relaxed again in the large cell. There is no spin–orbit coupling, dispersion term or vibrational energy. Each run's spin is collinear and fixed. Open shells with no net spin were tried only on dangling bonds in a covalent crystal, or where some moments had turned over by themselves. Holes on separate anions were mostly tried only with parallel spins, so their net spin is undecided.", "known_error": "Against 60 measured levels of pairs, most of them in Si and none a deep one in an oxide, this method's HSE06 missed by 0.09 eV on average and by at most 0.42, so close levels or spins may be in the wrong order, and 14 of the 60 came out metastable or at or beyond a band's edge. Against 18 measured binding energies HSE06 missed by 0.21 eV on average and by at most 0.74, nearly always binding too strongly. Other functionals' values weren't checked against measurements. Levels in wide-gap oxides and nitrides are probably less sure, since they move with the share of exact exchange. The large cell moved about 95% of r²SCAN's levels and bindings by 0.09 eV or less, though it tends to move a layered host's further. Searching 61 defects again, with three times the random moves, found a lower state in HSE06 for 5 of them, by 0.2 to 0.5 eV, and at 7 of 183 stable charges.", "definitions": "The two parts are nearest neighbours of their kinds of site, and an interstitial lies beside its partner or on an atom beside it. A binding energy is the separate parts' energy less the pair's, so it's positive where they attract. At a fixed charge the parts share it in the cheapest way that their counted states allow, which may leave a hole (h⁺) or an electron (e⁻) to the crystal. At a given Fermi level each has its own stable charge, and electrons come and go at that level. A neutral defect is the lowest of its neutral state and its charged ones with their carriers given to the crystal, at the band's edge or self-trapped. Each charge has the lowest sites, shape and spin that were found for it, so a level may join states on unlike sites. Levels are thermodynamic. Stable charges, structures and unlabelled values are HSE06's. A level at or just beyond an edge is of a localised state, and may lie inside the real gap, above all where HSE06's is too narrow. Another functional's values are for the same charges, from its own valence band, and may lie outside its own gap. They're left out where no such state was obtained in it, or its lowest isn't counted. A state isn't counted if a carrier has over 30% of its weight spread on the far half of the atoms, so shallow, hydrogen-like levels are missing, and such a donor or acceptor shows as charged across the gap. Nor is one in which the host breaks down at an extreme charge, by joining its anions with more holes than the parts bring or by further atoms leaving their sites, though most that have a milder charge's shape do count, as do most pairs with v_O at +2. Such states weren't searched in full. A state's energy is its cell's less the perfect cell's, with its electrons exchanged at the valence band's top and no reservoir for its atoms. Its nearest atoms are in Å from its middle. An atom's moment is the spin in its share of the cell, which can be a neighbour's dangling bond's. A small v is a vacancy.", "notes_with_values_in_HSE06_unless_they_name_another_method": [], "band_gap_eV": {"HSE06": 2.53, "PBE0": 3.21, "r2SCAN": 1.24}, "binding_energies": {"at_fixed_charge": [{"reaction": "Ag_Zn(-1) + Zn_i(+2) → Ag_Zn–Zn_i(+1)", "binding_eV": {"HSE06": 2.04, "PBE0": 2.04, "r2SCAN": 2.02, "r2SCAN_in_the_large_cell": 2.05}}], "by_fermi_level_in_HSE06": [{"fermi_level": "the valence band's top", "reaction": "Ag_Zn(+1) + Zn_i(+2) + 2 e⁻ → Ag_Zn–Zn_i(+1)", "binding_eV": {"HSE06": 0.62}}, {"fermi_level": "mid-gap", "reaction": "Ag_Zn(-1) + Zn_i(+2) → Ag_Zn–Zn_i(+1)", "binding_eV": {"HSE06": 2.04}}, {"fermi_level": "the conduction band's bottom", "reaction": "Ag_Zn(-1) + Zn_i(+2) → Ag_Zn–Zn_i(+1)", "binding_eV": {"HSE06": 2.04}}], "between_neutral_defects_in_HSE06": {"binding_eV": {"HSE06": 3.43}, "with_their_carriers_in_the_crystal": ["Ag_Zn–Zn_i(+1)", "Zn_i(+2)"]}}, "stable_charges_in_HSE06": [1], "charge_transition_levels": [], "parts_alone": {"Ag_Zn": {"stable_charges_in_HSE06": [1, 0, -1], "charge_transition_levels": [{"transition": "(+1/0)", "above_valence_band_eV": {"HSE06": 0.28, "PBE0": 0.62, "r2SCAN": -0.09, "r2SCAN_in_the_large_cell": -0.07}, "below_conduction_band_in_HSE06_eV": 2.25}, {"transition": "(0/-1)", "above_valence_band_eV": {"HSE06": 1.14, "PBE0": 1.5, "r2SCAN": 0.49, "r2SCAN_in_the_large_cell": 0.5}, "below_conduction_band_in_HSE06_eV": 1.39}]}, "Zn_i": {"stable_charges_in_HSE06": [2], "charge_transition_levels": []}}, "states": [{"method": "HSE06", "charge": 3, "stable_for_fermi_levels_eV": null, "net_spin_μB": 2, "structure": "One Zn lies between the sites, with 5 O at 1.91 to 2.29 Å and 5 Zn at 2.48 to 2.66 Å. One Ag lies on a 4-fold site of Zn, with 4 O at 2.09 to 2.22 Å. Those two atoms are 4.23 Å apart. Of the host's other atoms, these have drawn together: Zn–O from 3.23 to 2.18 Å and Zn–Zn from 3.21 to 2.64 Å. Of the host's other atoms, these have drawn apart: Zn–O from 1.98 to 3.09 Å. Its largest moments, in μB, are 0.58 on Ag, 0.40 on O, 0.39 on O and 0.38 on O.", "energy_eV": {"HSE06": -7590.713}, "of_which_Kumagai_Oba_correction_eV": 2.131}, {"method": "HSE06", "charge": 2, "stable_for_fermi_levels_eV": null, "net_spin_μB": 1, "structure": "One Zn lies between the sites, with 4 O at 1.87 to 2.08 Å, 1 Ag at 2.48 Å and 3 Zn at 2.62 to 2.71 Å. One Ag lies between the sites, with 5 O at 2.05 to 2.39 Å and 5 Zn at 2.48 to 2.67 Å. A 4-fold site of Zn is empty, 1.05 Å from the Zn and 1.62 Å from the Ag. Those two atoms are 2.48 Å apart. Its largest moments, in μB, are 0.44 on O and 0.28 on Ag.", "energy_eV": {"HSE06": -7591.5}, "of_which_Kumagai_Oba_correction_eV": 1.125}, {"method": "HSE06", "charge": 1, "stable_for_fermi_levels_eV": [0.0, 2.53], "net_spin_μB": 0, "structure": "One Zn lies between the sites, with 4 O at 1.88 to 2.05 Å, 1 Ag at 2.40 Å and 3 Zn at 2.60 to 2.69 Å. One Ag lies between the sites, with 5 O at 2.11 to 2.59 Å and 5 Zn at 2.40 to 2.66 Å. A 4-fold site of Zn is empty, 1.12 Å from the Zn and 1.42 Å from the Ag. Those two atoms are 2.40 Å apart.", "energy_eV": {"HSE06": -7591.679}, "of_which_Kumagai_Oba_correction_eV": 0.402, "nearest_atoms": ["Zn 0.00 -0.46 -1.06", "Ag 0.00 0.76 1.01", "O 0.00 -2.32 -0.76", "O 1.63 0.67 -0.72", "O -1.63 0.67 -0.72", "O 0.00 -0.32 -3.11", "O 0.00 -0.29 2.85", "O -1.62 2.48 2.04", "O 1.62 2.48 2.04", "Zn 0.00 -2.40 -2.80", "Zn -1.78 0.67 2.93", "Zn 1.78 0.67 2.92", "Zn -1.67 2.58 0.02", "Zn 1.67 2.58 0.02", "Zn -1.73 0.73 -2.74", "Zn 1.74 0.73 -2.74"], "next_state_found": {"method": "HSE06", "higher_by_eV": {"HSE06": 0.1}, "net_spin_μB": 0, "structure": "One Ag lies between the sites, with 2 O at 2.00 to 2.09 Å and 2 Zn at 2.37 to 2.49 Å. One Zn lies between the sites, with 4 O at 1.90 to 2.19 Å, 1 Ag at 2.37 Å and 3 Zn at 2.59 to 2.75 Å. A 4-fold site of Zn is empty, 1.19 Å from the Ag and 1.24 Å from the Zn. Those two atoms are 2.37 Å apart."}}], "search": {"charges_tried": [-1, 0, 1, 2, 3, 4], "r2SCAN_relaxations_in_the_small_cell": 381, "r2SCAN_relaxations_in_the_main_cell": 34, "HSE06_relaxations": 14}, "host_crystal": {"lattice": "relaxed in r²SCAN", "primitive_cell_Å": ["3.2351 0.0000 0.0000", "-1.6176 2.8017 0.0000", "0.0000 0.0000 5.2112"], "atoms_Å": ["Zn 0.0000 1.8678 5.2096", "Zn 1.6176 0.9339 2.6040", "O 0.0000 1.8678 1.9767", "O 1.6176 0.9339 4.5823"], "static_permittivity_in_r2SCAN_xx_yy_zz": [8.8, 8.8, 9.7], "supercells": {"small": {"atoms": 72, "nearest_image_Å": 10}, "main": {"atoms": 140, "nearest_image_Å": 12.4, "matrix": [[2, 4, -1], [1, -3, -1], [-4, -3, -1]], "k_point": [0.23, -0.23, 0.25]}, "large": {"atoms": 280, "nearest_image_Å": 16}}}, "run_times": ["search of many r²SCAN relaxations, four at a time, in the small cell, 9 runs (72 to 73 atoms): 851 to 1,708 s each on 16 vCPUs (AMD EPYC).", "r²SCAN relaxation, in the main cell, 35 runs: 40 to 313 s each on 8 vCPUs (AMD EPYC, Intel Xeon).", "HSE06 band edges, in the primitive cell (4 atoms): 8 s on 32 vCPUs (AMD EPYC).", "r²SCAN band edges, in the primitive cell, 2 runs (4 atoms): 5 to 10 s each on 32 vCPUs (AMD EPYC).", "HSE06 relaxation, in the main cell, 15 runs: 5 to 23 s each on one H100.", "r²SCAN relaxation, in the large cell: 57 s on 32 vCPUs (AMD EPYC).", "r²SCAN relaxation, in the large cell, 2 runs: 5 to 9 s each on one H100.", "PBE0 relaxation, in the main cell, 3 runs: 5 to 9 s each on one H100.", "PBE0 band edges, in the primitive cell (4 atoms): 7 s on 32 vCPUs (AMD EPYC)."]}